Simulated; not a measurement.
{"material": "amorphous Si₀.₈Ga₀.₂O₁.₃₈N₀.₃₅ on 4H-SiC", "family": "amorphous insulators on GaN and silicon carbide", "design": {"channel": "4H-SiC", "host": "Si", "guest": "Ga", "share": 0.2, "nitrogen": 0.2}, "what": "one periodic stack of amorphous Si₀.₈Ga₀.₂O₁.₃₈N₀.₃₅ and 4H-SiC(0001), with two interfaces", "formula": "Ga8C120H24N16O64Si152", "method": "Quenched from the melt with the learned potential PET-MAD, and partly relaxed in r²SCAN with the channel's inner planes held. The barriers use this stack's line-up, HSE06 edges for the channel, and dielectric-dependent PBE0 edges for the vibrating glass. The channel is two mirrored halves, whose backs are capped with hydrogen and face each other across a gap.", "check_against_measurements": {"summary": "Barriers for holes were compared with 18 photoemission values from three groups, mostly of simple oxides on GaN. A change of insulator within one group's values was 0.63 eV off, against 1.03 eV for predicting no change, but among the metal oxides alone it was hardly better than predicting no change. Barriers for electrons failed the same check (1.6 eV off, no better than no change), and oxynitrides, the interface's own dipole and the other properties are unchecked.", "properties": {"barrier for holes": {"bar": "missed, with an error in a change of 0.63 eV, where 0.5 was allowed and predicting no change gives 1.03", "least_change_taken_as_resolved": "0.65 eV"}}, "failed": {"barrier for electrons": "an error in a change of 1.63 eV, against a bar of 0.50 and 1.60 for predicting no change"}}, "known_limit": "Against 12 measured cases on GaN and SiC, ten of this method's conduction edges were within about 0.8 eV, as often high as low. MgO's was about 3 eV too low, and that of an oxide of Al and Ti 1.5 eV too high. So a change in the barrier for electrons between insulators was no better than predicting none.", "caveats": ["By our own rule, a cell is partly crystallised if its cations' strongest Bragg peak is over half a perfect crystal's. Glassy ones have 0.15 to 0.4 of it, and some lie between.", "The hybrid's gaps of these glasses can miss those of real films by about 2 eV either way. Silica's is 9.9 eV against a measured 8.9 (Afanas'ev and Stesmans, 2000), and MgO's barriers on GaN are 2.3 eV for holes and 0.1 for electrons, against a measured 1.2 and 2.8 (Supardan and colleagues, 2019)."], "against_photoemission": "This very pair wasn't compared. In the check's SiO₂ on 4H-SiC, the insulator's conduction edge over the channel's valence edge is 0.13 eV above one group's measured value, and the barrier for holes is 0.88 eV above one group's measured value. Nitrogen moves the valence edge, and this design may miss by another amount.", "quench_ps": 13.8, "partly_crystallised": false, "strongest_bragg_peak_of_the_cations": 0.275, "barriers_ev": {"electrons": 1.151, "holes": 2.508}, "r2scan_gap_at_one_k_point_ev": 2.647, "largest_force_left_ev_angstrom": 0.116, "structure_from_learned_potential": {"lattice_angstrom": [[9.228, 5.328, 0.0], [-9.228, 5.328, 0.0], [0.0, 0.0, 46.344]], "sites_fractional": [["Si", 0.9948, 0.5, 0.592], ["Si", 0.1627, 0.8331, 0.5926], ["Si", 0.0031, 0.9994, 0.5925], ["Si", 0.1639, 0.3314, 0.5902], ["Si", 0.3352, 0.6677, 0.5916], ["Si", 0.3324, 0.1683, 0.5901], ["Si", 0.4999, 0.5021, 0.5914], ["Si", 0.6646, 0.8331, 0.5915], ["Si", 0.4966, 0.0046, 0.593], ["Si", 0.6687, 0.3385, 0.591], ["Si", 0.8365, 0.6756, 0.5911], ["Si", 0.8307, 0.1636, 0.5911], ["C", 0.166, 0.6665, 0.5796], ["C", 0.3303, 0.9994, 0.5783], ["C", 0.1646, 0.1662, 0.5768], ["C", 0.3319, 0.4996, 0.5777], ["C", 0.4996, 0.8379, 0.5783], ["C", 0.5006, 0.3355, 0.5782], ["C", 0.6662, 0.6678, 0.5776], ["C", 0.834, 0.998, 0.5788], ["C", 0.6653, 0.1682, 0.5783], ["C", 0.8334, 0.5054, 0.5775], ["C", 0.0018, 0.8363, 0.5768], ["C", 0.9973, 0.3338, 0.5783], ["Si", 0.1664, 0.6667, 0.5377], ["Si", 0.3324, 0.9994, 0.5373], ["Si", 0.1658, 0.1659, 0.5366], ["Si", 0.3331, 0.4998, 0.537], ["Si", 0.5, 0.8346, 0.5374], ["Si", 0.5002, 0.3341, 0.5371], ["Si", 0.6667, 0.6668, 0.537], ["Si", 0.8336, 0.9992, 0.5374], ["Si", 0.6661, 0.1665, 0.5373], ["Si", 0.8335, 0.5013, 0.537], ["Si", 0.0006, 0.8343, 0.5368], ["Si", 0.9994, 0.3335, 0.5372], ["C", 0.1667, 0.5, 0.5235], ["C", 0.3333, 0.8333, 0.5235], ["C", 0.1667, 1.0, 0.5235], ["C", 0.3333, 0.3333, 0.5235], ["C", 0.5, 0.6667, 0.5235], ["C", 0.5, 0.1667, 0.5235], ["C", 0.6667, 0.5, 0.5235], ["C", 0.8333, 0.8333, 0.5235], ["C", 0.6667, 1.0, 0.5235], ["C", 0.8333, 0.3333, 0.5235], ["C", 0.0, 0.6667, 0.5235], ["C", 0.0, 0.1667, 0.5235], ["Si", 0.1667, 0.5, 0.4827], ["Si", 0.3333, 0.8333, 0.4827], ["Si", 0.1667, 1.0, 0.4827], ["Si", 0.3333, 0.3333, 0.4827], ["Si", 0.5, 0.6667, 0.4827], ["Si", 0.5, 0.1667, 0.4827], ["Si", 0.6667, 0.5, 0.4827], ["Si", 0.8333, 0.8333, 0.4827], ["Si", 0.6667, 1.0, 0.4827], ["Si", 0.8333, 0.3333, 0.4827], ["Si", 0.0, 0.6667, 0.4827], ["Si", 0.0, 0.1667, 0.4827], ["C", 0.1667, 0.6667, 0.4691], ["C", 0.3333, 0.0, 0.4691], ["C", 0.1667, 0.1667, 0.4691], ["C", 0.3333, 0.5, 0.4691], ["C", 0.5, 0.8333, 0.4691], ["C", 0.5, 0.3333, 0.4691], ["C", 0.6667, 0.6667, 0.4691], ["C", 0.8333, 0.0, 0.4691], ["C", 0.6667, 0.1667, 0.4691], ["C", 0.8333, 0.5, 0.4691], ["C", 0.0, 0.8333, 0.4691], ["C", 0.0, 0.3333, 0.4691], ["Si", 0.1667, 0.6667, 0.4283], ["Si", 0.3333, 0.0, 0.4283], ["Si", 0.1667, 0.1667, 0.4283], ["Si", 0.3333, 0.5, 0.4283], ["Si", 0.5, 0.8333, 0.4283], ["Si", 0.5, 0.3333, 0.4283], ["Si", 0.6667, 0.6667, 0.4283], ["Si", 0.8333, 0.0, 0.4283], ["Si", 0.6667, 0.1667, 0.4283], ["Si", 0.8333, 0.5, 0.4283], ["Si", 0.0, 0.8333, 0.4283], ["Si", 0.0, 0.3333, 0.4283], ["C", 1.0, 0.5, 0.4149], ["C", 0.1667, 0.8333, 0.4149], ["C", 0.0, 0.0, 0.4149], ["C", 0.1667, 0.3333, 0.4149], ["C", 0.3333, 0.6667, 0.4149], ["C", 0.3333, 0.1667, 0.4149], ["C", 0.5, 0.5, 0.4149], ["C", 0.6667, 0.8333, 0.4149], ["C", 0.5, 1.0, 0.4149], ["C", 0.6667, 0.3333, 0.4149], ["C", 0.8333, 0.6667, 0.4149], ["C", 0.8333, 0.1667, 0.4149], ["Si", 1.0, 0.5, 0.374], ["Si", 0.1667, 0.8333, 0.374], ["Si", 0.0, 0.0, 0.374], ["Si", 0.1667, 0.3333, 0.374], ["Si", 0.3333, 0.6667, 0.374], ["Si", 0.3333, 0.1667, 0.374], ["Si", 0.5, 0.5, 0.374], ["Si", 0.6667, 0.8333, 0.374], ["Si", 0.5, 1.0, 0.374], ["Si", 0.6667, 0.3333, 0.374], ["Si", 0.8333, 0.6667, 0.374], ["Si", 0.8333, 0.1667, 0.374], ["C", 0.1667, 0.6667, 0.3604], ["C", 0.3333, 0.0, 0.3604], ["C", 0.1667, 0.1667, 0.3604], ["C", 0.3333, 0.5, 0.3604], ["C", 0.5, 0.8333, 0.3604], ["C", 0.5, 0.3333, 0.3604], ["C", 0.6667, 0.6667, 0.3604], ["C", 0.8333, 0.0, 0.3604], ["C", 0.6667, 0.1667, 0.3604], ["C", 0.8333, 0.5, 0.3604], ["C", 0.0, 0.8333, 0.3604], ["C", 0.0, 0.3333, 0.3604], ["H", 0.1667, 0.6667, 0.3373], ["H", 0.3333, 0.0, 0.3373], ["H", 0.1667, 0.1667, 0.3373], ["H", 0.3333, 0.5, 0.3373], ["H", 0.5, 0.8333, 0.3373], ["H", 0.5, 0.3333, 0.3373], ["H", 0.6667, 0.6667, 0.3373], ["H", 0.8333, 0.0, 0.3373], ["H", 0.6667, 0.1667, 0.3373], ["H", 0.8333, 0.5, 0.3373], ["H", 0.0, 0.8333, 0.3373], ["H", 0.0, 0.3333, 0.3373], ["Si", 0.9995, 0.503, 0.0002], ["Si", 0.1577, 0.8352, 0.9972], ["Si", 0.9999, 0.0077, 0.0027], ["Si", 0.1697, 0.3389, 0.0021], ["Si", 0.3428, 0.672, 0.9972], ["Si", 0.3264, 0.1647, 0.0009], ["Si", 0.5044, 0.4959, 0.9979], ["Si", 0.6696, 0.8426, 0.0006], ["Si", 0.5025, 0.0059, 0.9997], ["Si", 0.6702, 0.3356, 0.0021], ["Si", 0.8265, 0.6718, 0.9979], ["Si", 0.8347, 0.1732, 0.0009], ["C", 0.1694, 0.671, 0.0103], ["C", 0.3292, 0.9979, 0.0121], ["C", 0.1671, 0.1711, 0.016], ["C", 0.3392, 0.5045, 0.0124], ["C", 0.5008, 0.8383, 0.0134], ["C", 0.4994, 0.3297, 0.0137], ["C", 0.6634, 0.6693, 0.0126], ["C", 0.8344, 0.0076, 0.0147], ["C", 0.6688, 0.1701, 0.0148], ["C", 0.8338, 0.5068, 0.0132], ["C", 0.9952, 0.8351, 0.0131], ["C", 0.0012, 0.3382, 0.014], ["Si", 0.1678, 0.668, 0.0531], ["Si", 0.3321, 0.9989, 0.0536], ["Si", 0.1671, 0.1674, 0.0555], ["Si", 0.3354, 0.5016, 0.0537], ["Si", 0.4996, 0.8336, 0.054], ["Si", 0.4997, 0.3327, 0.0544], ["Si", 0.6659, 0.6668, 0.0537], ["Si", 0.8333, 0.0015, 0.055], ["Si", 0.6669, 0.1669, 0.055], ["Si", 0.8334, 0.5018, 0.0542], ["Si", 0.999, 0.833, 0.054], ["Si", 0.9999, 0.3339, 0.0547], ["C", 0.1667, 0.5, 0.0678], ["C", 0.3333, 0.8333, 0.0678], ["C", 0.1667, 1.0, 0.0678], ["C", 0.3333, 0.3333, 0.0678], ["C", 0.5, 0.6667, 0.0678], ["C", 0.5, 0.1667, 0.0678], ["C", 0.6667, 0.5, 0.0678], ["C", 0.8333, 0.8333, 0.0678], ["C", 0.6667, 1.0, 0.0678], ["C", 0.8333, 0.3333, 0.0678], ["C", 0.0, 0.6667, 0.0678], ["C", 0.0, 0.1667, 0.0678], ["Si", 0.1667, 0.5, 0.1087], ["Si", 0.3333, 0.8333, 0.1087], ["Si", 0.1667, 1.0, 0.1087], ["Si", 0.3333, 0.3333, 0.1087], ["Si", 0.5, 0.6667, 0.1087], ["Si", 0.5, 0.1667, 0.1087], ["Si", 0.6667, 0.5, 0.1087], ["Si", 0.8333, 0.8333, 0.1087], ["Si", 0.6667, 1.0, 0.1087], ["Si", 0.8333, 0.3333, 0.1087], ["Si", 0.0, 0.6667, 0.1087], ["Si", 0.0, 0.1667, 0.1087], ["C", 0.1667, 0.6667, 0.1223], ["C", 0.3333, 0.0, 0.1223], ["C", 0.1667, 0.1667, 0.1223], ["C", 0.3333, 0.5, 0.1223], ["C", 0.5, 0.8333, 0.1223], ["C", 0.5, 0.3333, 0.1223], ["C", 0.6667, 0.6667, 0.1223], ["C", 0.8333, 0.0, 0.1223], ["C", 0.6667, 0.1667, 0.1223], ["C", 0.8333, 0.5, 0.1223], ["C", 0.0, 0.8333, 0.1223], ["C", 0.0, 0.3333, 0.1223], ["Si", 0.1667, 0.6667, 0.163], ["Si", 0.3333, 0.0, 0.163], ["Si", 0.1667, 0.1667, 0.163], ["Si", 0.3333, 0.5, 0.163], ["Si", 0.5, 0.8333, 0.163], ["Si", 0.5, 0.3333, 0.163], ["Si", 0.6667, 0.6667, 0.163], ["Si", 0.8333, 0.0, 0.163], ["Si", 0.6667, 0.1667, 0.163], ["Si", 0.8333, 0.5, 0.163], ["Si", 0.0, 0.8333, 0.163], ["Si", 0.0, 0.3333, 0.163], ["C", 1.0, 0.5, 0.1765], ["C", 0.1667, 0.8333, 0.1765], ["C", 0.0, 0.0, 0.1765], ["C", 0.1667, 0.3333, 0.1765], ["C", 0.3333, 0.6667, 0.1765], ["C", 0.3333, 0.1667, 0.1765], ["C", 0.5, 0.5, 0.1765], ["C", 0.6667, 0.8333, 0.1765], ["C", 0.5, 1.0, 0.1765], ["C", 0.6667, 0.3333, 0.1765], ["C", 0.8333, 0.6667, 0.1765], ["C", 0.8333, 0.1667, 0.1765], ["Si", 1.0, 0.5, 0.2173], ["Si", 0.1667, 0.8333, 0.2173], ["Si", 0.0, 0.0, 0.2173], ["Si", 0.1667, 0.3333, 0.2173], ["Si", 0.3333, 0.6667, 0.2173], ["Si", 0.3333, 0.1667, 0.2173], ["Si", 0.5, 0.5, 0.2173], ["Si", 0.6667, 0.8333, 0.2173], ["Si", 0.5, 1.0, 0.2173], ["Si", 0.6667, 0.3333, 0.2173], ["Si", 0.8333, 0.6667, 0.2173], ["Si", 0.8333, 0.1667, 0.2173], ["C", 0.1667, 0.6667, 0.2309], ["C", 0.3333, 0.0, 0.2309], ["C", 0.1667, 0.1667, 0.2309], ["C", 0.3333, 0.5, 0.2309], ["C", 0.5, 0.8333, 0.2309], ["C", 0.5, 0.3333, 0.2309], ["C", 0.6667, 0.6667, 0.2309], ["C", 0.8333, 0.0, 0.2309], ["C", 0.6667, 0.1667, 0.2309], ["C", 0.8333, 0.5, 0.2309], ["C", 0.0, 0.8333, 0.2309], ["C", 0.0, 0.3333, 0.2309], ["H", 0.1667, 0.6667, 0.254], ["H", 0.3333, 0.0, 0.254], ["H", 0.1667, 0.1667, 0.254], ["H", 0.3333, 0.5, 0.254], ["H", 0.5, 0.8333, 0.254], ["H", 0.5, 0.3333, 0.254], ["H", 0.6667, 0.6667, 0.254], ["H", 0.8333, 0.0, 0.254], ["H", 0.6667, 0.1667, 0.254], ["H", 0.8333, 0.5, 0.254], ["H", 0.0, 0.8333, 0.254], ["H", 0.0, 0.3333, 0.254], ["N", 0.9908, 0.8018, 0.6813], ["O", 0.4886, 0.1038, 0.737], ["O", 0.689, 0.9547, 0.823], ["O", 0.4906, 0.3373, 0.7186], ["O", 0.8299, 0.1938, 0.9641], ["O", 0.1137, 0.4668, 0.8097], ["Ga", 0.0647, 0.9416, 0.7116], ["N", 0.0121, 0.6849, 0.8091], ["N", 0.8407, 0.3605, 0.913], ["O", 0.8111, 0.0596, 0.9134], ["Ga", 0.6355, 0.9727, 0.9437], ["N", 0.3049, 0.1641, 0.964], ["Si", 0.3505, 0.323, 0.8403], ["O", 0.0881, 0.0004, 0.7762], ["N", 0.2848, 0.6558, 0.7281], ["Si", 0.6327, 0.4554, 0.7359], ["Si", 0.4852, 0.0164, 0.6633], ["O", 0.6451, 0.8121, 0.6268], ["Ga", 0.4886, 0.2821, 0.9487], ["Si", 0.1472, 0.6335, 0.8103], ["Si", 0.0337, 0.7029, 0.8472], ["O", 0.195, 0.5518, 0.6776], ["O", 0.074, 0.8605, 0.8609], ["O", 0.8576, 0.7095, 0.626], ["O", 0.9575, 0.3964, 0.766], ["O", 0.9696, 0.489, 0.6271], ["O", 0.1571, 0.3039, 0.6256], ["N", 0.9669, 0.5241, 0.715], ["O", 0.0089, 0.7871, 0.7388], ["Si", 0.5217, 0.5591, 0.7906], ["O", 0.5745, 0.6789, 0.9258], ["O", 0.1178, 0.829, 0.9621], ["O", 0.323, 0.1776, 0.6252], ["N", 0.2009, 0.1476, 0.8336], ["O", 0.1678, 0.3268, 0.9669], ["O", 0.6539, 0.6988, 0.8082], ["Si", 0.6539, 0.596, 0.9391], ["Si", 0.9552, 0.1858, 0.7115], ["Si", 0.504, 0.6679, 0.6403], ["O", 0.8173, 0.3011, 0.6678], ["O", 0.1067, 0.1739, 0.9212], ["O", 0.4796, 0.1478, 0.68], ["Ga", 0.2052, 0.3808, 0.6798], ["O", 0.5235, 0.0282, 0.9652], ["Si", 0.8377, 0.3417, 0.95], ["N", 0.0387, 0.1965, 0.7839], ["O", 0.407, 0.5986, 0.7768], ["O", 0.5764, 0.1079, 0.8032], ["Si", 0.8533, 0.5274, 0.9003], ["Si", 0.7663, 0.874, 0.808], ["O", 0.6388, 0.0221, 0.6703], ["Si", 0.9906, 0.3237, 0.7931], ["Si", 0.8627, 0.3748, 0.7368], ["Si", 0.8228, 0.4246, 0.6472], ["O", 0.6924, 0.8734, 0.9665], ["O", 0.7479, 0.5929, 0.7171], ["Si", 0.9755, 0.7747, 0.9411], ["Ga", 0.7764, 0.191, 0.8919], ["O", 0.252, 0.0726, 0.7153], ["N", 0.9708, 0.0484, 0.7258], ["Si", 0.0026, 0.8313, 0.6443], ["Si", 0.5267, 0.3644, 0.8939], ["O", 0.512, 0.2294, 0.9122], ["Si", 0.4224, 0.1615, 0.7122], ["Si", 0.3135, 0.4635, 0.8917], ["Si", 0.1278, 0.5246, 0.712], ["Si", 0.0502, 0.9937, 0.8517], ["Si", 0.8934, 0.6293, 0.6982], ["N", 0.1047, 0.3529, 0.7148], ["O", 0.5919, 0.5131, 0.7649], ["O", 0.4917, 0.6631, 0.6747], ["O", 0.9199, 0.1354, 0.6777], ["N", 0.2899, 0.5834, 0.9067], ["O", 0.3594, 0.6661, 0.6265], ["O", 0.1392, 0.8247, 0.6279], ["N", 0.8169, 0.6814, 0.96], ["O", 0.4269, 0.4184, 0.8118], ["O", 0.8241, 0.1465, 0.6257], ["Ga", 0.3744, 0.7235, 0.6912], ["O", 0.2563, 0.726, 0.7844], ["O", 0.8547, 0.243, 0.8148], ["O", 0.5109, 0.8652, 0.7598], ["O", 0.9797, 0.6606, 0.9183], ["O", 0.1767, 0.6818, 0.8446], ["O", 0.8268, 0.2119, 0.726], ["O", 0.6818, 0.3528, 0.6261], ["O", 0.9812, 0.047, 0.876], ["O", 0.7182, 0.3726, 0.747], ["O", 0.9745, 0.4796, 0.9649], ["O", 0.5021, 0.5239, 0.6268], ["Si", 0.1598, 0.1803, 0.9543], ["O", 0.2209, 0.2271, 0.6718], ["Si", 0.9551, 0.035, 0.9103], ["Si", 0.963, 0.0427, 0.7609], ["N", 0.0315, 0.002, 0.6307], ["O", 0.8067, 0.9215, 0.7741], ["O", 0.4831, 0.329, 0.8598], ["O", 0.8179, 0.5363, 0.6689], ["O", 0.3686, 0.6782, 0.9624], ["Si", 0.0859, 0.0958, 0.8051], ["Ga", 0.0233, 0.7873, 0.7762], ["Ga", 0.531, 0.038, 0.7672], ["O", 0.3597, 0.8686, 0.6765], ["O", 0.0156, 0.0384, 0.9679], ["O", 0.4964, 0.865, 0.9181], ["O", 0.6864, 0.3298, 0.9652], ["N", 0.9393, 0.9488, 0.8227], ["N", 0.5322, 0.4711, 0.9624], ["Si", 0.6977, 0.1119, 0.825], ["O", 0.2801, 0.4054, 0.859], ["N", 0.6867, 0.515, 0.9072], ["Si", 0.1792, 0.1704, 0.6392], ["O", 0.9054, 0.5703, 0.8664], ["Si", 0.7959, 0.1449, 0.6597], ["Si", 0.427, 0.6974, 0.9281], ["Si", 0.3654, 0.7094, 0.7609], ["O", 0.9508, 0.8884, 0.9207], ["O", 0.4848, 0.0199, 0.6278], ["O", 0.3956, 0.3884, 0.9066], ["O", 0.6849, 0.1467, 0.8587]]}, "structure_after_r2scan": {"lattice_angstrom": [[9.228, 5.328, 0.0], [-9.228, 5.328, 0.0], [0.0, 0.0, 46.344]], "sites_fractional": [["Si", 0.9961, 0.4979, 0.592], ["Si", 0.1639, 0.8308, 0.5923], ["Si", 0.0035, 0.9966, 0.5921], ["Si", 0.1655, 0.3297, 0.5907], ["Si", 0.3367, 0.666, 0.5916], ["Si", 0.3344, 0.1665, 0.59], ["Si", 0.5014, 0.5005, 0.5911], ["Si", 0.6657, 0.8313, 0.5911], ["Si", 0.4976, 0.0016, 0.5925], ["Si", 0.6705, 0.3371, 0.5913], ["Si", 0.8371, 0.6726, 0.5909], ["Si", 0.8315, 0.1616, 0.591], ["C", 0.1673, 0.6645, 0.5796], ["C", 0.3314, 0.9978, 0.5782], ["C", 0.1661, 0.165, 0.5769], ["C", 0.3323, 0.4974, 0.5778], ["C", 0.5005, 0.836, 0.5781], ["C", 0.5022, 0.334, 0.5783], ["C", 0.6676, 0.6662, 0.5774], ["C", 0.8348, 0.9967, 0.5785], ["C", 0.6664, 0.1667, 0.5785], ["C", 0.8346, 0.5034, 0.5775], ["C", 0.0024, 0.8339, 0.5767], ["C", 0.9989, 0.3318, 0.5786], ["Si", 0.1667, 0.6663, 0.5378], ["Si", 0.3325, 0.999, 0.5373], ["Si", 0.1659, 0.1657, 0.5367], ["Si", 0.3329, 0.4993, 0.5371], ["Si", 0.5, 0.8342, 0.5373], ["Si", 0.5007, 0.3339, 0.5372], ["Si", 0.667, 0.6665, 0.537], ["Si", 0.8337, 0.9988, 0.5373], ["Si", 0.6663, 0.1664, 0.5374], ["Si", 0.8336, 0.5009, 0.5371], ["Si", 0.0006, 0.8338, 0.5367], ["Si", 0.9998, 0.3332, 0.5373], ["C", 0.1667, 0.5, 0.5235], ["C", 0.3333, 0.8333, 0.5235], ["C", 0.1667, 1.0, 0.5235], ["C", 0.3333, 0.3333, 0.5235], ["C", 0.5, 0.6667, 0.5235], ["C", 0.5, 0.1667, 0.5235], ["C", 0.6667, 0.5, 0.5235], ["C", 0.8333, 0.8333, 0.5235], ["C", 0.6667, 1.0, 0.5235], ["C", 0.8333, 0.3333, 0.5235], ["C", 0.0, 0.6667, 0.5235], ["C", 0.0, 0.1667, 0.5235], ["Si", 0.1667, 0.5, 0.4827], ["Si", 0.3333, 0.8333, 0.4827], ["Si", 0.1667, 1.0, 0.4827], ["Si", 0.3333, 0.3333, 0.4827], ["Si", 0.5, 0.6667, 0.4827], ["Si", 0.5, 0.1667, 0.4827], ["Si", 0.6667, 0.5, 0.4827], ["Si", 0.8333, 0.8333, 0.4827], ["Si", 0.6667, 1.0, 0.4827], ["Si", 0.8333, 0.3333, 0.4827], ["Si", 0.0, 0.6667, 0.4827], ["Si", 0.0, 0.1667, 0.4827], ["C", 0.1667, 0.6667, 0.4691], ["C", 0.3333, 0.0, 0.4691], ["C", 0.1667, 0.1667, 0.4691], ["C", 0.3333, 0.5, 0.4691], ["C", 0.5, 0.8333, 0.4691], ["C", 0.5, 0.3333, 0.4691], ["C", 0.6667, 0.6667, 0.4691], ["C", 0.8333, 0.0, 0.4691], ["C", 0.6667, 0.1667, 0.4691], ["C", 0.8333, 0.5, 0.4691], ["C", 0.0, 0.8333, 0.4691], ["C", 0.0, 0.3333, 0.4691], ["Si", 0.1667, 0.6667, 0.4283], ["Si", 0.3333, 0.0, 0.4283], ["Si", 0.1667, 0.1667, 0.4283], ["Si", 0.3333, 0.5, 0.4283], ["Si", 0.5, 0.8333, 0.4283], ["Si", 0.5, 0.3333, 0.4283], ["Si", 0.6667, 0.6667, 0.4283], ["Si", 0.8333, 0.0, 0.4283], ["Si", 0.6667, 0.1667, 0.4283], ["Si", 0.8333, 0.5, 0.4283], ["Si", 0.0, 0.8333, 0.4283], ["Si", 0.0, 0.3333, 0.4283], ["C", 1.0, 0.5, 0.4149], ["C", 0.1667, 0.8333, 0.4149], ["C", 0.0, 0.0, 0.4149], ["C", 0.1667, 0.3333, 0.4149], ["C", 0.3333, 0.6667, 0.4149], ["C", 0.3333, 0.1667, 0.4149], ["C", 0.5, 0.5, 0.4149], ["C", 0.6667, 0.8333, 0.4149], ["C", 0.5, 1.0, 0.4149], ["C", 0.6667, 0.3333, 0.4149], ["C", 0.8333, 0.6667, 0.4149], ["C", 0.8333, 0.1667, 0.4149], ["Si", 1.0, 0.5, 0.374], ["Si", 0.1667, 0.8333, 0.374], ["Si", 0.0, 0.0, 0.374], ["Si", 0.1667, 0.3333, 0.374], ["Si", 0.3333, 0.6667, 0.374], ["Si", 0.3333, 0.1667, 0.374], ["Si", 0.5, 0.5, 0.374], ["Si", 0.6667, 0.8333, 0.374], ["Si", 0.5, 1.0, 0.374], ["Si", 0.6667, 0.3333, 0.374], ["Si", 0.8333, 0.6667, 0.374], ["Si", 0.8333, 0.1667, 0.374], ["C", 0.1667, 0.6667, 0.3604], ["C", 0.3333, 0.0, 0.3604], ["C", 0.1667, 0.1667, 0.3604], ["C", 0.3333, 0.5, 0.3604], ["C", 0.5, 0.8333, 0.3604], ["C", 0.5, 0.3333, 0.3604], ["C", 0.6667, 0.6667, 0.3604], ["C", 0.8333, 0.0, 0.3604], ["C", 0.6667, 0.1667, 0.3604], ["C", 0.8333, 0.5, 0.3604], ["C", 0.0, 0.8333, 0.3604], ["C", 0.0, 0.3333, 0.3604], ["H", 0.1667, 0.6667, 0.3373], ["H", 0.3333, 0.0, 0.3373], ["H", 0.1667, 0.1667, 0.3373], ["H", 0.3333, 0.5, 0.3373], ["H", 0.5, 0.8333, 0.3373], ["H", 0.5, 0.3333, 0.3373], ["H", 0.6667, 0.6667, 0.3373], ["H", 0.8333, 0.0, 0.3373], ["H", 0.6667, 0.1667, 0.3373], ["H", 0.8333, 0.5, 0.3373], ["H", 0.0, 0.8333, 0.3373], ["H", 0.0, 0.3333, 0.3373], ["Si", 0.9983, 0.4995, 1.0], ["Si", 0.1573, 0.8322, 0.9973], ["Si", 0.9991, 0.0049, 0.0025], ["Si", 0.1683, 0.3362, 0.0017], ["Si", 0.3421, 0.6693, 0.9967], ["Si", 0.3257, 0.1623, 0.001], ["Si", 0.504, 0.4935, 0.9977], ["Si", 0.6686, 0.8392, 0.0006], ["Si", 0.5005, 0.003, 1.0], ["Si", 0.6698, 0.3331, 0.0019], ["Si", 0.8266, 0.6689, 0.9978], ["Si", 0.833, 0.1692, 0.0011], ["C", 0.1687, 0.668, 0.01], ["C", 0.3281, 0.9955, 0.0122], ["C", 0.166, 0.1689, 0.0159], ["C", 0.338, 0.502, 0.0121], ["C", 0.4996, 0.8353, 0.0133], ["C", 0.4991, 0.3277, 0.0136], ["C", 0.6632, 0.6669, 0.0126], ["C", 0.8337, 0.0045, 0.0146], ["C", 0.6678, 0.1676, 0.0148], ["C", 0.8335, 0.5044, 0.0131], ["C", 0.9951, 0.8331, 0.013], ["C", 0.0003, 0.3353, 0.0139], ["Si", 0.1677, 0.6673, 0.053], ["Si", 0.3318, 0.9983, 0.0537], ["Si", 0.1668, 0.1671, 0.0554], ["Si", 0.3352, 0.5011, 0.0535], ["Si", 0.4993, 0.833, 0.0539], ["Si", 0.4996, 0.3321, 0.0544], ["Si", 0.6657, 0.6663, 0.0537], ["Si", 0.8333, 0.0012, 0.0549], ["Si", 0.6668, 0.1665, 0.0549], ["Si", 0.8333, 0.5014, 0.0541], ["Si", 0.9988, 0.8327, 0.054], ["Si", 0.9997, 0.3333, 0.0546], ["C", 0.1667, 0.5, 0.0678], ["C", 0.3333, 0.8333, 0.0678], ["C", 0.1667, 1.0, 0.0678], ["C", 0.3333, 0.3333, 0.0678], ["C", 0.5, 0.6667, 0.0678], ["C", 0.5, 0.1667, 0.0678], ["C", 0.6667, 0.5, 0.0678], ["C", 0.8333, 0.8333, 0.0678], ["C", 0.6667, 1.0, 0.0678], ["C", 0.8333, 0.3333, 0.0678], ["C", 0.0, 0.6667, 0.0678], ["C", 0.0, 0.1667, 0.0678], ["Si", 0.1667, 0.5, 0.1087], ["Si", 0.3333, 0.8333, 0.1087], ["Si", 0.1667, 1.0, 0.1087], ["Si", 0.3333, 0.3333, 0.1087], ["Si", 0.5, 0.6667, 0.1087], ["Si", 0.5, 0.1667, 0.1087], ["Si", 0.6667, 0.5, 0.1087], ["Si", 0.8333, 0.8333, 0.1087], ["Si", 0.6667, 1.0, 0.1087], ["Si", 0.8333, 0.3333, 0.1087], ["Si", 0.0, 0.6667, 0.1087], ["Si", 0.0, 0.1667, 0.1087], ["C", 0.1667, 0.6667, 0.1223], ["C", 0.3333, 0.0, 0.1223], ["C", 0.1667, 0.1667, 0.1223], ["C", 0.3333, 0.5, 0.1223], ["C", 0.5, 0.8333, 0.1223], ["C", 0.5, 0.3333, 0.1223], ["C", 0.6667, 0.6667, 0.1223], ["C", 0.8333, 0.0, 0.1223], ["C", 0.6667, 0.1667, 0.1223], ["C", 0.8333, 0.5, 0.1223], ["C", 0.0, 0.8333, 0.1223], ["C", 0.0, 0.3333, 0.1223], ["Si", 0.1667, 0.6667, 0.163], ["Si", 0.3333, 0.0, 0.163], ["Si", 0.1667, 0.1667, 0.163], ["Si", 0.3333, 0.5, 0.163], ["Si", 0.5, 0.8333, 0.163], ["Si", 0.5, 0.3333, 0.163], ["Si", 0.6667, 0.6667, 0.163], ["Si", 0.8333, 0.0, 0.163], ["Si", 0.6667, 0.1667, 0.163], ["Si", 0.8333, 0.5, 0.163], ["Si", 0.0, 0.8333, 0.163], ["Si", 0.0, 0.3333, 0.163], ["C", 1.0, 0.5, 0.1765], ["C", 0.1667, 0.8333, 0.1765], ["C", 0.0, 0.0, 0.1765], ["C", 0.1667, 0.3333, 0.1765], ["C", 0.3333, 0.6667, 0.1765], ["C", 0.3333, 0.1667, 0.1765], ["C", 0.5, 0.5, 0.1765], ["C", 0.6667, 0.8333, 0.1765], ["C", 0.5, 1.0, 0.1765], ["C", 0.6667, 0.3333, 0.1765], ["C", 0.8333, 0.6667, 0.1765], ["C", 0.8333, 0.1667, 0.1765], ["Si", 1.0, 0.5, 0.2173], ["Si", 0.1667, 0.8333, 0.2173], ["Si", 0.0, 0.0, 0.2173], ["Si", 0.1667, 0.3333, 0.2173], ["Si", 0.3333, 0.6667, 0.2173], ["Si", 0.3333, 0.1667, 0.2173], ["Si", 0.5, 0.5, 0.2173], ["Si", 0.6667, 0.8333, 0.2173], ["Si", 0.5, 1.0, 0.2173], ["Si", 0.6667, 0.3333, 0.2173], ["Si", 0.8333, 0.6667, 0.2173], ["Si", 0.8333, 0.1667, 0.2173], ["C", 0.1667, 0.6667, 0.2309], ["C", 0.3333, 0.0, 0.2309], ["C", 0.1667, 0.1667, 0.2309], ["C", 0.3333, 0.5, 0.2309], ["C", 0.5, 0.8333, 0.2309], ["C", 0.5, 0.3333, 0.2309], ["C", 0.6667, 0.6667, 0.2309], ["C", 0.8333, 0.0, 0.2309], ["C", 0.6667, 0.1667, 0.2309], ["C", 0.8333, 0.5, 0.2309], ["C", 0.0, 0.8333, 0.2309], ["C", 0.0, 0.3333, 0.2309], ["H", 0.1667, 0.6667, 0.254], ["H", 0.3333, 0.0, 0.254], ["H", 0.1667, 0.1667, 0.254], ["H", 0.3333, 0.5, 0.254], ["H", 0.5, 0.8333, 0.254], ["H", 0.5, 0.3333, 0.254], ["H", 0.6667, 0.6667, 0.254], ["H", 0.8333, 0.0, 0.254], ["H", 0.6667, 0.1667, 0.254], ["H", 0.8333, 0.5, 0.254], ["H", 0.0, 0.8333, 0.254], ["H", 0.0, 0.3333, 0.254], ["N", 0.9963, 0.7979, 0.681], ["O", 0.5003, 0.0906, 0.7344], ["O", 0.6936, 0.9414, 0.8226], ["O", 0.4997, 0.3284, 0.7184], ["O", 0.8248, 0.1853, 0.9637], ["O", 0.1255, 0.4551, 0.8088], ["Ga", 0.0745, 0.9388, 0.7103], ["N", 0.0152, 0.6694, 0.8078], ["N", 0.8394, 0.3525, 0.9127], ["O", 0.8187, 0.0553, 0.9126], ["Ga", 0.6358, 0.9725, 0.9452], ["N", 0.3054, 0.1624, 0.964], ["Si", 0.352, 0.3112, 0.8402], ["O", 0.0905, 0.9819, 0.7755], ["N", 0.2931, 0.647, 0.7279], ["Si", 0.6402, 0.4455, 0.7362], ["Si", 0.4859, 0.0072, 0.6628], ["O", 0.6483, 0.8104, 0.6264], ["Ga", 0.4881, 0.278, 0.9488], ["Si", 0.1507, 0.6189, 0.8094], ["Si", 0.0342, 0.688, 0.8461], ["O", 0.1998, 0.5425, 0.6775], ["O", 0.0761, 0.8456, 0.8598], ["O", 0.8587, 0.7038, 0.626], ["O", 0.9606, 0.3806, 0.7665], ["O", 0.972, 0.4858, 0.627], ["O", 0.1605, 0.3004, 0.6265], ["N", 0.9747, 0.5152, 0.716], ["O", 0.0153, 0.775, 0.7366], ["Si", 0.5263, 0.5474, 0.7905], ["O", 0.5774, 0.6755, 0.9254], ["O", 0.1182, 0.8238, 0.9621], ["O", 0.3252, 0.1736, 0.6251], ["N", 0.206, 0.1342, 0.833], ["O", 0.1652, 0.3218, 0.9664], ["O", 0.6595, 0.6859, 0.8081], ["Si", 0.6556, 0.5923, 0.9389], ["Si", 0.9583, 0.1754, 0.7114], ["Si", 0.5086, 0.6661, 0.6399], ["O", 0.8202, 0.2967, 0.6678], ["O", 0.1117, 0.1682, 0.9206], ["O", 0.4764, 0.138, 0.6787], ["Ga", 0.1974, 0.3662, 0.678], ["O", 0.5189, 0.024, 0.9654], ["Si", 0.8358, 0.3353, 0.9498], ["N", 0.048, 0.1831, 0.7828], ["O", 0.4156, 0.5908, 0.7764], ["O", 0.5986, 0.1064, 0.8009], ["Si", 0.8547, 0.5207, 0.9], ["Si", 0.7712, 0.8613, 0.8076], ["O", 0.6411, 0.0175, 0.6702], ["Si", 0.0008, 0.3101, 0.7929], ["Si", 0.8693, 0.3644, 0.7371], ["Si", 0.8275, 0.4228, 0.6476], ["O", 0.6905, 0.8678, 0.9665], ["O", 0.7557, 0.5854, 0.7182], ["Si", 0.9771, 0.7681, 0.9409], ["Ga", 0.7818, 0.1841, 0.8912], ["O", 0.2598, 0.0675, 0.7173], ["N", 0.9738, 0.0365, 0.725], ["Si", 0.0041, 0.826, 0.6438], ["Si", 0.5286, 0.3599, 0.8939], ["O", 0.5108, 0.2246, 0.9124], ["Si", 0.4292, 0.1534, 0.7117], ["Si", 0.3178, 0.4615, 0.8907], ["Si", 0.1351, 0.5148, 0.7123], ["Si", 0.054, 0.9805, 0.8513], ["Si", 0.9051, 0.6277, 0.6997], ["N", 0.108, 0.3416, 0.7142], ["O", 0.5955, 0.4978, 0.7654], ["O", 0.5013, 0.6628, 0.6743], ["O", 0.9221, 0.1294, 0.6773], ["N", 0.2984, 0.5852, 0.9051], ["O", 0.3636, 0.6644, 0.6265], ["O", 0.1407, 0.8204, 0.6276], ["N", 0.8185, 0.6773, 0.9598], ["O", 0.4289, 0.408, 0.8119], ["O", 0.8258, 0.1427, 0.6257], ["Ga", 0.3799, 0.7153, 0.6909], ["O", 0.2609, 0.7139, 0.7839], ["O", 0.8715, 0.2278, 0.816], ["O", 0.5194, 0.857, 0.7598], ["O", 0.9807, 0.6538, 0.918], ["O", 0.1762, 0.6655, 0.8438], ["O", 0.8301, 0.1996, 0.7264], ["O", 0.6862, 0.3534, 0.6265], ["O", 0.988, 0.037, 0.8754], ["O", 0.7247, 0.362, 0.7473], ["O", 0.972, 0.4725, 0.9647], ["O", 0.5049, 0.5217, 0.6265], ["Si", 0.1596, 0.1761, 0.9541], ["O", 0.2191, 0.2134, 0.6721], ["Si", 0.9604, 0.0289, 0.9097], ["Si", 0.9674, 0.0288, 0.76], ["N", 0.0328, 0.9966, 0.6302], ["O", 0.8116, 0.9093, 0.7736], ["O", 0.4848, 0.3201, 0.8599], ["O", 0.8296, 0.5347, 0.6701], ["O", 0.3697, 0.6745, 0.9618], ["Si", 0.0911, 0.0805, 0.8043], ["Ga", 0.0307, 0.772, 0.7743], ["Ga", 0.5519, 0.0358, 0.7651], ["O", 0.362, 0.8591, 0.6762], ["O", 0.0148, 0.0352, 0.9676], ["O", 0.5038, 0.8657, 0.9183], ["O", 0.686, 0.3257, 0.9649], ["N", 0.9446, 0.9358, 0.8221], ["N", 0.5343, 0.4677, 0.9623], ["Si", 0.709, 0.1017, 0.8244], ["O", 0.2789, 0.3918, 0.8588], ["N", 0.689, 0.5105, 0.9069], ["Si", 0.1805, 0.1626, 0.639], ["O", 0.9058, 0.5584, 0.8658], ["Si", 0.798, 0.1406, 0.6596], ["Si", 0.4315, 0.6965, 0.9276], ["Si", 0.3739, 0.7016, 0.7605], ["O", 0.9558, 0.8827, 0.9204], ["O", 0.4857, 0.0123, 0.6275], ["O", 0.4, 0.3882, 0.9061], ["O", 0.6905, 0.1363, 0.8579]]}, "definitions": "The barrier for holes is the channel's valence edge less the insulator's, and that for electrons is the insulator's conduction edge less the channel's. By our own rule, the glass's valence edge passes over one filled level for every 20 anions, which in oxides usually puts it 0.2 to 0.7 eV under the highest, and with nitrogen can put it further. Its conduction edge passes over up to as many empty levels that are spread over fewer than ten atoms.", "run_times": ["r²SCAN and HSE06 on the channel's crystal (8 atoms): 8 s on 16 vCPUs (Intel Xeon).", "melt, quench and vibrations of the glass with PET-MAD, 6 runs (120 atoms): 1,147 to 1,505 s each on 4 vCPUs (Intel Xeon).", "r²SCAN relaxation of the glass in the DFT code, 6 runs (120 atoms): 167 to 395 s each on 16 vCPUs (AMD EPYC).", "levels of the glass in the DFT code, once with HSE06 and twice with dielectric-dependent PBE0, 6 runs (120 atoms): 233 to 493 s each on 16 vCPUs (AMD EPYC, Intel Xeon).", "melt and quench of the insulator on the channel with PET-MAD, 10 runs (288 atoms): 742 to 2,166 s each on 16 vCPUs (AMD EPYC, Intel Xeon).", "r²SCAN relaxation of the stack in the DFT code, 10 runs (384 atoms): 125 to 421 s each on 16 vCPUs (AMD EPYC, Intel Xeon)."]}